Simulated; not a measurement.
{"formula": "AgPb5Br12", "space_group": "C2/m", "property": "relaxed structure and formation energy", "method": {"name": "r²SCAN+rVV10", "program": "dft", "known_error": "On layered crystals in our tests, it missed measured formation enthalpies by 0.08 eV per atom and volumes by 1.9% on average. Its competing phases and elements may have used any of our builds. Put on one zero, their energies agreed within 0.13 meV per atom in nine of ten, but about one magnetic run in fifty ended in another state."}, "notes": ["DFT took every step of the relaxation. No distortion of lower symmetry was looked for, except any that an order of spins or orbitals brings, so the crystal may be unstable against one.", "The values with spin–orbit coupling rest on a further run, with no atom moved and the spins started along c. All the others leave it out. In our tests on four compounds of Pb, formation energies lay 0.12 eV per atom below measured enthalpies on average without the coupling, and 0.03 below with it.", "The hull is built from a list of measured and predicted phases of these elements, in the same method. Most of those were relaxed by a learned potential and then loosely by DFT, which in a few left the potential's cell as it was.", "In our tests the cohesive energies of 22 transition metals missed by 0.4 eV per atom on average, and a compound carries its elements' errors in proportion.", "Without spin–orbit coupling, which lowers free atoms of Tl, Pb, Bi and Po, the cohesive energy is too high.", "A label such as Pb1 counts that element's sites, in the structure's order.", "The formation energy is relative to fcc Ag, fcc Pb and solid Br₂.", "Our list of phases has no other structure of this formula, so none was compared.", "Without a U, the gap in r²SCAN+rVV10 of a compound with moments on an open d shell can be several times too narrow.", "r²SCAN+rVV10 can choose the wrong magnetic order, or give one to a crystal that really has none."], "caution": "Some of these results are doubtful; see the notes after them.", "values": {"formation_energy_eV_per_atom": -0.88, "energy_above_hull_meV_per_atom": 51, "cohesive_energy_eV_per_atom": 2.91, "band_gap_eV": 0.49, "density_g_per_cm3": 5.71, "volume_Å3_per_atom": 33.95, "magnetic_order": "antiferromagnetic", "kind_of_order_is_decided_in_this_method": false, "net_moment_μB_per_formula_unit": 0.0, "formation_energy_with_spin_orbit_eV_per_atom": -0.802, "band_gap_with_spin_orbit_eV": 0.43, "dimensions_of_bonding": 2, "is_polar": false, "nearest_neighbours_Å": {"Ag–Br": 2.65, "Pb–Br": 2.93}, "neighbours": {"Ag": "6 Br (4 at 2.65 and 2 at 3.11 Å) [AgBr₆ octahedron, uneven bonds]", "Pb1, Pb2 and Pb3": "6 Br at 2.93 to 3.16 Å [PbBr₆ octahedron, angles 73 to 99°]", "Br1 and Br4": "3 Pb at 3.02 to 3.05 Å", "Br2": "2 Pb at 2.93 Å and 1 Ag at 3.11 Å", "Br3": "1 Ag at 2.65 Å and 2 Pb at 3.07 and 3.16 Å"}, "lowest_mixture_of_other_formulas": [{"formula": "PbBr2", "space_group": "Pnma", "share_of_atoms": 0.833, "formation_energy_eV_per_atom": -1.055, "structure_is_from": "the Materials Project"}, {"formula": "Ag3Br4", "space_group": "C2/m", "share_of_atoms": 0.13, "formation_energy_eV_per_atom": -0.397, "structure_is_by_analogy": true}, {"formula": "Br2", "share_of_atoms": 0.037}], "energy_above_that_mixture_meV_per_atom": 51}, "structure": {"cell": {"a": 7.582, "b": 12.984, "c": 12.769, "beta": 103.51}, "sites": [["Ag", "2a", 0, 0, 0], ["Pb", "2d", 0, 0.5, 0.5], ["Pb", "4g", 0, 0.3398, 0], ["Pb", "4h", 0, 0.1667, 0.5], ["Br", "4i", 0.1158, 0, 0.3654], ["Br", "4i", 0.2902, 0, 0.8637], ["Br", "8j", 0.1957, 0.1437, 0.121], ["Br", "8j", 0.1136, 0.3324, 0.3618]], "relaxed_in": "r²SCAN+rVV10", "before_relaxation": {"source": "a calculated one from the Alexandria database", "space_group": "C2/m", "cell": {"a": 7.76, "b": 13.258, "c": 13.717, "beta": 92.08}, "sites": [["Ag", "2a", 0, 0, 0], ["Pb", "2d", 0, 0.5, 0.5], ["Pb", "4g", 0, 0.3432, 0], ["Pb", "4h", 0, 0.1664, 0.5], ["Br", "4i", 0.1606, 0, 0.3773], ["Br", "4i", 0.3492, 0, 0.8716], ["Br", "8j", 0.1547, 0.1419, 0.1068], ["Br", "8j", 0.1602, 0.3329, 0.3764]]}}, "notes_on_the_results": {"notes": ["The crystal's relaxation moved far from the starting structure.", "Through its 6 Br, Ag shares edges with 6 Pb. Through their 6 Br, Pb1 and Pb3 each share edges with 6 Pb. Through its 6 Br, Pb2 shares edges with 3 Ag and 3 Pb.", "The strongest bonds, judged by their lengths, form layers, and the shortest contact between those is Br–Br at 3.72 Å.", "Started from a learned potential's guess instead, DFT relaxes the crystal into another form, which isn't clearly lower.", "The magnetic order is undecided, since the lowest states are too close to rank with confidence. The spins lie 7.5 Å or more apart and hardly couple, so they would be paramagnetic at all but the lowest temperatures.", "Whether the band gap is direct is left open, since the calculated cell, of 36 atoms, is nearly 6 copies of a smaller one, whose bands it folds together.", "Spin–orbit coupling changes the gap by at most a third, and on average narrows the direct gaps by under a third of the least one, so the bands are taken not to be inverted by it. Its band edges weren't searched for again with spin–orbit coupling, so its gap with that may be too wide."]}, "run_times": {"relaxation_and_ground_state": ["The learned potential PET-MAD, first guess at the structure, which DFT may not use (18 atoms): 15 s on 4 vCPUs (Intel Xeon).", "r²SCAN+rVV10 single point, 3 runs (18 atoms, spin-polarised): from 36 s (18 k-points) to 59 s (96 k-points) on 4 vCPUs, summing to 2.2 min.", "r²SCAN+rVV10 single point, 28 runs: from 6 s (18 atoms, 40 k-points, light settings) to 33 s (36 atoms, 24 k-points, spin-polarised, light settings) on 16 vCPUs, summing to 7.2 min.", "r²SCAN+rVV10 single point (18 atoms, 96 k-points, spin-polarised): 4 s on one H100 GPU.", "r²SCAN+rVV10 relaxation, 4 runs (18 atoms, spin-polarised): from 3 s (18 k-points, 2 steps) to 7 s (63 k-points, 10 steps) on one H100 GPU, summing to 19 s.", "r²SCAN+rVV10 relaxation (18 atoms, 18 k-points, spin-polarised, 7 steps): 1.9 min on 4 vCPUs (Intel Xeon 6975P-C).", "r²SCAN+rVV10 relaxation, 5 runs (spin-polarised): from 13 s (18 atoms, 63 k-points, 2 steps) to 53 s (36 atoms, 40 k-points, 2 steps) on 16 vCPUs, summing to 2.7 min.", "r²SCAN+rVV10 single point with band energies, 3 runs (36 atoms, spin-polarised): from 41 s (12 k-points, bands at 11 k-points) to 2.3 min (42 k-points, bands at 47 k-points) on 16 vCPUs (Intel Xeon), summing to 4.3 min.", "r²SCAN+rVV10+SOC single point with band energies (36 atoms, 12 k-points, bands at 11 k-points): 2.0 min on 16 vCPUs (Intel Xeon).", "Together these used 4.6 vCPU-hours and 23 s of an H100."]}}